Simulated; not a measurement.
{"film": "amorphous In–Ga–Zn oxide (In:Ga:Zn = 2:1:1)", "defect": "an oxygen vacancy", "method": "Plane-wave PAW DFT in VASP 6.6.1, with the potentials In_d, Ga_d_GW, Zn, O and H, at 450 eV, in a periodic amorphous cell of about 72 metal atoms, made self-consistent at the one k-point (¼, ¼, ¼). Each run begins with a rough one in PBEsol, which in a charged cell gives a BRMIX warning, as it starts from neutral atoms. Every run is a single point at a structure that r²SCAN relaxed in our DFT code, in a cell that a learned potential had quenched. A defect's structure is a minimum from a search about one site. It needn't be the lowest there, nor its charge the stable one. The cell has one defect for about 100 O, and a uniform background cancels any charge. Its O are matched to the perfect film's by the least movement, which also names any vacant site, and a distance from the defect is from the nearest of that site and its H. The O K edge is the absorption of X-rays by one O's 1s electron, in the dipole approximation, as the mean of three polarisations. The cell is made self-consistent, without spin, with a whole 1s electron or half of one taken from that O and from the cell, in the meta-GGA r²SCAN or LAK. With that density held, the empty levels are found at four special k-points. A line's energy is its level, plus the cost in total energy of the whole hole in the same functional, plus one constant for each method, which puts crystalline ZnO's highest peak at 537.6 eV, the median of seven published spectra, which span 1.1 eV. Lines are Gaussians, 1 eV wide at half height, and there are no vibrations or excitations of a second electron. Everything is for 528 to 548 eV. The edge is where the cross-section first reaches 0.25 Mb, the mean energy is weighted by it, and a peak is a maximum that stands out by 3% of the highest. An initial-state shift is the depth of r²SCAN's 1s level with no hole, less the mean in the perfect cell. For that, the levels of the half of the atoms that lie furthest from the defect are aligned with the perfect cell's. The O is the hydroxyl's, or at a vacancy the one within 4 Å whose level the vacancy changes most, up or down. It's compared with the O at the same site of the perfect film. A film's spectrum would be the mean over all its O. In, Ga and Zn count as bonded to O within 2.65, 2.35 and 2.5 Å, and to H within 2.45, 2.2 and 2.25, and H to O within 1.3.", "film's_making": "The film is modelled by 8 cubic, periodic and stoichiometric cells of 171 atoms, with no surface and no hydrogen of their own. A learned potential cooled each from a melt, at 10 K/ps from 1,900 to 700 K, at no pressure. r²SCAN relaxed the cells to zero pressure, though a cube keeps a shear stress of about 1 GPa, and aged them: it put a vacancy (neutral, and +2) or a proton at each O, or a hydride beside each metal atom, relaxed, undid that and relaxed again, and kept any form that was over 0.04 eV lower with no O–O or metal–metal bond. A wider search can still find lower ones. A sputtered or ALD film isn't made so, and its structure may differ.", "known_errors": "At three sites in r²SCAN with a whole hole, a 3×3×3 mesh in place of the four k-points changed the cross-section by 1% on average, and moved the edge and peaks by at most 0.1 eV, though a faint peak can come or go. No larger cell was tried, and no second code has repeated a spectrum.", "lab_check": "Six measured peaks of crystalline β-Ga₂O₃, In₂O₃ and Mg(OH)₂ were compared with our nearest ones. On the scale that we had fixed beforehand, from the highest peaks of ZnO and MgO, r²SCAN's with a whole hole were 1.0 eV off on average, or 30% of the peaks' spacing, which misses our bar of 15%. That matched different peaks of MgO, so after seeing the spectra we set the scale here on ZnO alone. On it the miss is 0.5 eV (15%) with a whole hole in either functional, which is no fresh test. Half a hole does as well on the oxides, but gives no separate first peak in the hydroxide. The heights weren't checked, and we found no measured spectrum of a film like these or of a defect.", "series": "O K edges: oxygen vacancies in amorphous In–Ga–Zn oxide (In:Ga:Zn = 2:1:1)", "cell": {"name": "cell 7, site 149", "atoms_with_no_defect": "In36 Ga18 Zn18 O99", "side_Å": 13.11, "film's_density_g/cm³": 6.1}, "charge": "0", "metals_about_the_vacant_site_in_the_perfect_film": "In3Zn", "atoms_within_4_Å_of_the_defect_or_described_below,_by_their_numbers_in_this_cell,_xyz_in_Å": "the vacant site: 0.00 0.00 0.00; Zn 67: -1.02 -0.28 1.13; In 28: -0.40 -1.57 -1.32; In 21: 2.11 -0.23 0.01; O 120: -1.85 1.46 0.45; In 33: -0.01 2.47 0.70; O 160: 0.01 0.39 2.61; O 161: 1.46 -2.19 -0.50; O 76: 1.93 1.85 0.28; O 108: 0.55 -0.35 -2.77; O 92: -2.49 -1.00 -1.57; O 78: 0.04 2.83 -1.60; O 80: -2.55 -1.39 1.57; O 148: 2.73 -1.06 1.83; In 32: -3.17 0.90 -1.03; Zn 71: 1.18 -1.03 3.17; Zn 57: -1.29 -2.94 2.05; O 134: 3.47 -0.43 -1.56; O 84: 0.52 -2.79 2.60", "about_this_form": ["In r²SCAN this form's highest filled level lies over the conduction edge or within 0.3 eV of it, so in a larger cell the band may take its electrons."], "O": "atom 76", "is": "the most changed O within 4 Å", "neighbours_(and_how_many_O_each_metal_has)": "In at 2.08 Å (5 O), In at 2.10 Å (4 O), In at 2.27 Å (4 O), In at 2.30 Å (5 O)", "from_the_defect_Å": 2.69, "in_the_perfect_film": "In at 2.10 Å (6 O), In at 2.15 Å (5 O), In at 2.19 Å (4 O), In at 2.25 Å (5 O)", "moved_from_there_Å": 0.1, "initial-state_shift_in_r²SCAN_eV": 0.74, "of_which_the_change_from_the_perfect_film_eV": 0.41, "absorption_in_the_perfect_film": {"cross-section_in_Mb_at_every_0.5_eV_from_528_eV": {"r²SCAN, whole hole": "0.00 0.00 0.00 0.00 0.00 0.01 0.05 0.17 0.46 0.82 0.98 0.97 0.80 0.67 0.63 0.57 0.60 0.71 0.76 0.81 0.79 0.69 0.67 0.66 0.55 0.45 0.44 0.40 0.34 0.34 0.36 0.37 0.35 0.34 0.38 0.38 0.36 0.35 0.38 0.41 0.42", "r²SCAN, half a hole": "0.00 0.00 0.00 0.00 0.01 0.04 0.11 0.26 0.50 0.75 1.00 1.06 0.90 0.75 0.67 0.65 0.73 0.78 0.88 0.97 0.91 0.88 0.89 0.81 0.66 0.60 0.56 0.49 0.46 0.47 0.47 0.42 0.40 0.42 0.45 0.43 0.38 0.39 0.44 0.47 0.47", "LAK, whole hole": "0.00 0.00 0.00 0.00 0.00 0.01 0.06 0.20 0.50 0.82 0.96 0.94 0.78 0.69 0.64 0.55 0.59 0.69 0.72 0.77 0.73 0.62 0.62 0.63 0.52 0.43 0.43 0.40 0.35 0.34 0.36 0.37 0.35 0.35 0.38 0.38 0.36 0.35 0.38 0.41 0.41"}, "peaks_in_eV_(and_Mb)": {"r²SCAN, whole hole": "533.2 (1.00), 537.7 (0.82), 543.3 (0.37), 545.3 (0.39)", "r²SCAN, half a hole": "533.3 (1.08), 537.5 (0.97), 545.0 (0.45)", "LAK, whole hole": "533.2 (0.97), 537.6 (0.77), 539.3 (0.64), 543.4 (0.37), 545.2 (0.39)"}, "edge_eV": {"r²SCAN, whole hole": 531.68, "r²SCAN, half a hole": 531.48, "LAK, whole hole": 531.61}, "mean_energy_eV": {"r²SCAN, whole hole": 538.48, "r²SCAN, half a hole": 538.6, "LAK, whole hole": 538.46}}, "absorption_with_the_defect": {"cross-section_in_Mb_at_every_0.5_eV_from_528_eV": {"r²SCAN, whole hole": "0.00 0.00 0.00 0.00 0.00 0.01 0.07 0.28 0.67 0.98 0.93 0.83 0.75 0.68 0.64 0.62 0.64 0.69 0.69 0.69 0.71 0.64 0.58 0.57 0.50 0.41 0.41 0.42 0.37 0.33 0.34 0.37 0.36 0.34 0.36 0.39 0.40 0.37 0.36 0.39 0.44", "r²SCAN, half a hole": "0.00 0.00 0.00 0.00 0.01 0.06 0.19 0.47 0.85 0.99 0.97 0.94 0.84 0.75 0.72 0.74 0.79 0.79 0.82 0.90 0.85 0.78 0.77 0.69 0.56 0.52 0.53 0.49 0.44 0.43 0.45 0.43 0.39 0.40 0.43 0.45 0.42 0.39 0.42 0.48 0.49", "LAK, whole hole": "0.00 0.00 0.00 0.00 0.00 0.01 0.09 0.32 0.69 0.94 0.90 0.82 0.74 0.68 0.64 0.60 0.62 0.66 0.66 0.66 0.67 0.58 0.54 0.54 0.46 0.39 0.39 0.41 0.37 0.33 0.34 0.37 0.36 0.34 0.36 0.39 0.39 0.36 0.36 0.40 0.44"}, "peaks_in_eV_(and_Mb)": {"r²SCAN, whole hole": "532.6 (0.99), 537.9 (0.71), 543.7 (0.37), 545.8 (0.40)", "r²SCAN, half a hole": "532.5 (0.99), 537.6 (0.90), 545.4 (0.45)", "LAK, whole hole": "532.6 (0.95), 537.8 (0.67), 541.4 (0.41), 543.6 (0.37), 545.7 (0.40)"}, "edge_eV": {"r²SCAN, whole hole": 531.44, "r²SCAN, half a hole": 531.15, "LAK, whole hole": 531.39}, "mean_energy_eV": {"r²SCAN, whole hole": 538.35, "r²SCAN, half a hole": 538.31, "LAK, whole hole": 538.34}}, "change_from_the_perfect_film_eV": {"edge": {"r²SCAN, whole hole": -0.23, "r²SCAN, half a hole": -0.33, "LAK, whole hole": -0.23}, "mean energy": {"r²SCAN, whole hole": -0.13, "r²SCAN, half a hole": -0.28, "LAK, whole hole": -0.13}}, "run_times": ["r²SCAN ground state, with core levels and field gradients, in VASP, 2 runs (170 to 171 atoms): 644 to 651 s each on 16 vCPUs (AMD EPYC, Intel Xeon).", "r²SCAN single point with a core hole, and its absorption at that density, in VASP, 2 runs (170 to 171 atoms): 2,111 to 2,577 s each on 16 vCPUs (AMD EPYC, Intel Xeon).", "r²SCAN single point with half a core hole, and its absorption at that density, in VASP, 2 runs (170 to 171 atoms): 2,307 to 3,204 s each on 16 vCPUs (Intel Xeon).", "LAK single point with a core hole, and its absorption at that density, in VASP, 2 runs (170 to 171 atoms): 1,640 to 3,041 s each on 16 vCPUs (AMD EPYC, Intel Xeon).", "LAK ground state, with core levels and field gradients, in VASP, 2 runs (170 to 171 atoms): 830 to 912 s each on 16 vCPUs (AMD EPYC)."]}